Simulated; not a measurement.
{"formula": "Ni5AsTe2", "space_group": "I4/mmm", "property": "one free layer's structure and bands, and the energy to peel it off the crystal", "method": {"name": "r²SCAN+rVV10", "program": "dft", "known_error": "In our tests its exfoliation energies lay within the wide scatter of measurements for three crystals and 35% under the one measurement for a fourth, and of gapless layers only graphene has been compared, whose work function it put 0.3 eV too low."}, "notes": ["The layer's values leave out spin–orbit coupling.", "The shortest contact between the crystal's layers is Te–Te.", "The layer was relaxed with about 14 Å of vacuum between its images, keeping its symmetry, and wasn't tested for distortions or unstable vibrations. Its cell is converged to about 0.3% by its stress, with any steps made between relaxations in fixed cells.", "The space group and the ground state are the bulk crystal's, as are the sizes of the errors in the later notes, though their warnings about the method hold for the layer too."], "structure": {"free_layer": {"layer_group_in_its_standard_setting": "p4/mmm", "cell": {"a": 3.708, "b": 3.708, "gamma": 90.0}, "columns": ["element", "x", "y", "height_Å"], "atoms": [["Ni", 0.0, 0.5, -1.605], ["Ni", 0.5, 0.0, -1.605], ["Ni", 0.0, 0.0, 0.0], ["Ni", 0.0, 0.5, 1.605], ["Ni", 0.5, 0.0, 1.605], ["As", 0.5, 0.5, 0.0], ["Te", 0.0, 0.0, -3.265], ["Te", 0.0, 0.0, 3.265]], "relaxed_in": "r²SCAN+rVV10"}, "bulk_crystal": {"cell": {"a": 3.72, "c": 18.651}, "sites": [["Ni", "2a", 0, 0, 0], ["Ni", "8g", 0, 0.5, 0.0857], ["As", "2b", 0, 0, 0.5], ["Te", "4e", 0, 0, 0.1744]], "relaxed_in": "r²SCAN+rVV10", "starting_structure": "a calculated one from the Alexandria database"}}, "values": {"exfoliation_energy_meV_per_Å2": 31.1, "exfoliation_energy_meV_per_atom": 54, "layer_band_gap_eV": 0.0, "layer_states_at_fermi_level_per_eV_per_atom": 0.6, "layer_work_function_eV": 4.28, "layer_magnetic_order": "none", "layer_thickness_between_outermost_nuclei_Å": 6.53, "layer_strain_when_freed_percent": -0.3, "layer_spacing_in_the_crystal_Å": 9.33, "shortest_contact_between_layers_Å": 3.86}, "ground_state": {"method": "r²SCAN+rVV10", "program": "dft", "energy_above_hull_meV_per_atom": 11, "magnetic_order": "none"}, "run_times": {"this_property": ["r²SCAN+rVV10 single point, 2 runs (8 atoms, 1,575 k-points): 23 to 28 s each on 16 vCPUs (AMD EPYC).", "r²SCAN+rVV10 single point, 4 runs (8 atoms, 225 k-points, cell with vacuum): from 19 s to 51 s (spin-polarised) on 4 vCPUs (AMD EPYC), summing to 2.2 min.", "r²SCAN+rVV10 relaxation in a fixed cell, 3 runs (8 atoms, 225 k-points, cell with vacuum): from 12 s (4 steps) to 14 s (5 steps) on 16 vCPUs (AMD EPYC), summing to 39 s.", "r²SCAN+rVV10 single point with band energies (8 atoms, 225 k-points, bands at 100 k-points, cell with vacuum): 15 s on 16 vCPUs (AMD EPYC).", "Together these used 37 vCPU-minutes."]}}